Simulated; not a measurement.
{"formula": "GdYB8", "space_group": "Cmmm", "property": "Mössbauer parameters", "of": {"nucleus": "155Gd"}, "method": {"name": "r²SCAN", "program": "dft", "known_error": "In our tests its isomer shifts missed 17 measured ones by 0.02 mm/s on average, of a range of 0.7."}, "notes": ["The parameters are for atoms at rest. Velocities are for the γ ray of 86.5 keV. The coupling is eQVzz, for the ground level's tabulated quadrupole moment Q of +1270 mb (Stone, IAEA, INDC(NDS)-0833, 2021).", "The isomer shift is against a source in SmPd₃, from the density at the nucleus by a straight line that is fitted to the measured shifts of 17 sites. Thirteen of those sites are in closely related silicides, and none is in an oxide. In our tests on three metals, Vzz was 0.4 to 1.6 times the measured one.", "Spin–orbit coupling is left out, which can move the gradients at and beside Gd. In our tests it moved some heavy elements' by next to nothing, and Bi's in Bi₂Se₃ by over half.", "The gradients are those of the magnetic state, whose order, uneven filling of the orbitals or slight distortion can give a site a gradient or an asymmetry that the structure's symmetry forbids.", "Where the asymmetry is near 1, the signs and Vzz's axis say little.", "The remaining notes are on the crystal's structure and ground state.", "r²SCAN can choose the wrong magnetic order in a metal."], "values": {"sites": {"Gd": {"isomer_shift_mm_per_s": 0.65, "quadrupole_coupling_mm_per_s": 1.99, "Vzz_1e21_V_per_m2": 4.51, "asymmetry": 1.0}}}, "structure": {"cell": {"a": 10.043, "b": 10.094, "c": 4.031}, "sites": [["Gd", "4g", 0.1827, 0, 0], ["Y", "4i", 0, 0.3181, 0], ["B", "4h", 0.4124, 0, 0.5], ["B", "4j", 0, 0.0872, 0.5], ["B", "8m", 0.25, 0.25, 0.2033], ["B", "8q", 0.1427, 0.1817, 0.5], ["B", "8q", 0.1813, 0.3568, 0.5]], "relaxed_in": "r²SCAN", "starting_structure": "a guess, made by putting other elements into another crystal's structure, and relaxing or resizing it with learned potentials"}, "ground_state": {"method": "r²SCAN", "program": "dft", "energy_above_hull_meV_per_atom": 0, "magnetic_order": "antiferromagnetic"}, "notes_on_the_results": {"notes": ["At Gd the asymmetry is so near 1 that the quadrupole coupling and Vzz have no sign.", "No hyperfine field is given, since in our tests at Eu and Gd its contact part was 3 to 8 times the whole measured field."]}, "run_times": {"this_property": ["r²SCAN single point with electric field gradients, 2 runs (20 atoms, spin-polarised): 48 s (400 k-points) and 2.0 min (1,000 k-points) on 16 vCPUs (Intel Xeon)."]}}